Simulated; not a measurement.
{"material": "amorphous Ge₂₉Sb₁₉Se₂₉Te₂₃", "family": "selector and phase-change alloys", "design": {"base": "Te", "second": "Ge", "second_percent": 29, "third": "Se", "third_percent": 29, "fourth": "Sb", "fourth_percent": 19}, "nominal_atomic_percent": {"Ge": 29.0, "Sb": 19.0, "Se": 29.0, "Te": 23.0}, "method": "One cell of this glass, which learned potentials quenched from the melt and DFT then relaxed. One cell's values scatter about the glass's. The melts were cooled under a load, which was chosen to bring six trial glasses near their measured densities. So fast a quench leaves more disorder than a real glass has, and the composition may really crystallise or unmix. The cells were relaxed in r²SCAN+rVV10 at one k-point, without spin, first by VASP and then more tightly by our DFT code, which moved this cell's atoms by up to 0.12 Å. The density, the neighbours, the spectrum and HSE06's levels are our DFT code's, of the cells as it left them. The moduli, the formation energy and any dielectric constant are VASP's, of the cells as VASP had left them. A cell counts as relaxed if no force is over 0.15 eV/Å. A learned potential proposes how the ions follow a strain or a field, and directions in which it slides are pinned. That can leave one cell's modulus a fifth too high. The moduli are Voigt's averages, an upper bound. Neighbours are counted within 0.4 Å of the sum of their covalent radii but not across four-membered rings, and their means are over the atoms. The mean bond length averages each kind of bond's median. The formation energy is from the elements' crystals and molecules, whose runs had their own cutoff and k-meshes, with no correction. The electrons' responses are plain r²SCAN's. The spectrum is our DFT code's, of independent electrons on a 2×2×2 mesh, with the empty bands raised by HSE06's shift. Tauc's line is fitted where α is 100,000 to 400,000 per cm. The index is at 1550 nm, from that spectrum alone. The index leaves out the defects' absorption, below the Tauc gap or under 0.25 eV in r²SCAN. From that cut up to the foot of the range of Tauc's fit, or to 0.2 eV above the cut if that is higher, ε₂ is capped by a curve of Tauc's form, (1 − cut/E)², which is scaled to meet the spectrum there, so that ε₂ falls to zero with no step. That shape is a choice. The cut, and the share of ε₂ that the cap keeps, are the whole glass's. A nearly gapless cell's index can be a fifth from the others'. In plain r²SCAN this cell's gap is 0.34 eV at Γ, but 0.02 eV on the spectrum's mesh, so a gap at Γ overstates its band gap.", "check_against_measurements": {"summary": "Against measurements on chalcogenide films and glasses, this method's mean error, and its root-mean-square error in a change, were: density 3% low and 4% (32 cases, and 1 with no value); Young's modulus 14% low and 20% (32 cases); index 7% high and 11% (18 cases); dielectric constant κ 4% high and 24% (8 cases, and 2 with no value); Tauc gap 22% low and 29% (27 cases). Over amorphous materials of all sorts, they were 1% high and 2% for 50 bond lengths, and 1% high and 13% for 53 coordination numbers. Between like materials the Tauc gap did no better than predicting no change. There were too few cases to judge dielectric constant κ. No formation energy or thermal conductivity was compared. The check didn't have the cap on the spectrum, or our DFT code's relaxation, spectra and levels, so the errors with those are untested.", "properties": {"density": {"bar": "met", "least_change_taken_as_resolved": "10%"}, "Young's modulus": {"bar": "missed, with an error in a change of 20%, against a bar of 13% and 44% for predicting no change", "least_change_taken_as_resolved": "22%"}, "refractive index": {"bar": "missed, with an error in a change of 11%, against a bar of 3.5% and 22% for predicting no change", "least_change_taken_as_resolved": "13%"}, "mean bond length": {"bar": "missed, with an error in a change of 2.7% among films, against a bar of 2% and 22% for predicting no change", "least_change_taken_as_resolved": "4%"}, "mean coordination number": {"bar": "missed, with an error in a change of 13% (15% among films), against a bar of 10% and 69% for predicting no change", "least_change_taken_as_resolved": "17%"}}, "failed": {"Tauc gap, between like materials": "an error in a change of 29%, against a bar of 9% and 24% for predicting no change"}}, "atoms_in_the_cell": {"Ge": 30, "Sb": 20, "Se": 30, "Te": 24}, "density_g_per_cm3": 5.195, "youngs_modulus_gpa": null, "mean_coordination": 2.827, "mean_bond_length_angstrom": 2.644, "formation_energy_ev_per_atom": -0.035, "refractive_index": 4.11, "tauc_gap_ev": 0.69, "bulk_modulus_gpa": null, "shear_modulus_gpa": null, "hse06_gap_between_levels_at_gamma_ev": 0.487, "failures": ["It gave no response to a field. As VASP had left it, its gap in r²SCAN is under 0.25 eV, which is too narrow for a finite field."], "structure_from_the_learned_potential": {"cubic_cell_side_angstrom": 14.7, "positions_angstrom": {"Ge": [[12.185, 5.061, 6.72], [11.102, 13.879, 6.27], [2.4, 7.12, 8.505], [10.12, 8.348, 4.915], [0.19, 10.224, 3.178], [13.489, 13.314, 9.484], [13.478, 14.15, 11.854], [10.806, 6.187, 3.947], [11.953, 11.344, 8.895], [11.608, 0.886, 1.263], [12.247, 12.82, 13.588], [7.051, 3.717, 14.69], [7.697, 4.975, 2.167], [3.88, 2.103, 13.78], [0.939, 10.633, 7.48], [0.935, 4.512, 14.112], [0.876, 3.867, 5.917], [3.227, 9.404, 2.349], [11.678, 9.105, 1.408], [12.338, 7.193, 8.095], [1.843, 10.731, 5.078], [5.907, 0.957, 12.458], [1.76, 0.985, 10.175], [5.221, 1.89, 8.573], [8.333, 4.669, 12.755], [8.349, 13.753, 2.27], [4.634, 3.251, 2.703], [3.355, 5.451, 11.933], [10.703, 1.753, 12.35], [0.799, 3.273, 1.752]], "Sb": [[7.991, 7.66, 1.728], [0.431, 0.222, 6.196], [7.243, 12.682, 10.575], [9.526, 3.774, 3.723], [5.996, 7.583, 11.921], [10.045, 0.651, 9.922], [2.356, 11.784, 11.17], [6.424, 0.456, 5.542], [1.823, 6.136, 4.828], [10.649, 9.313, 12.719], [5.606, 9.753, 13.873], [3.18, 12.093, 1.682], [6.808, 5.354, 8.995], [5.709, 9.515, 8.178], [10.116, 14.458, 14.107], [10.085, 2.832, 7.879], [14.517, 7.176, 11.872], [6.186, 12.257, 5.031], [2.469, 2.142, 7.152], [14.523, 14.343, 2.583]], "Se": [[13.078, 5.985, 4.597], [7.452, 0.629, 10.042], [8.862, 4.775, 10.424], [11.942, 14.042, 3.062], [7.729, 3.773, 7.131], [5.999, 4.978, 3.825], [3.637, 9.15, 4.679], [4.752, 4.297, 14.503], [1.072, 8.324, 2.031], [12.108, 7.223, 10.453], [8.149, 7.007, 13.354], [13.632, 4.963, 12.912], [5.199, 3.724, 10.192], [13.06, 1.825, 11.81], [7.189, 1.079, 3.171], [3.647, 8.819, 9.695], [10.764, 6.84, 1.579], [2.17, 3.181, 12.363], [5.951, 13.161, 12.793], [2.773, 12.778, 4.279], [14.211, 4.308, 7.811], [9.602, 1.148, 6.001], [2.66, 4.835, 2.673], [1.506, 5.629, 10.127], [4.135, 0.379, 10.194], [10.004, 12.75, 8.179], [2.01, 6.659, 13.763], [13.876, 0.957, 0.425], [7.354, 1.406, 14.557], [10.529, 3.985, 13.289]], "Te": [[13.378, 11.539, 6.425], [1.333, 13.363, 8.74], [0.179, 11.893, 1.103], [14.655, 10.434, 10.836], [2.574, 1.252, 1.234], [11.614, 3.383, 1.914], [1.378, 14.16, 12.532], [14.053, 2.321, 4.463], [3.917, 5.866, 6.796], [0.277, 7.993, 7.193], [6.239, 11.925, 2.211], [10.665, 11.889, 11.602], [12.317, 10.018, 3.831], [2.866, 10.26, 13.653], [9.012, 12.396, 4.571], [7.576, 8.384, 4.46], [7.589, 9.291, 10.319], [10.231, 8.652, 7.477], [9.698, 10.505, 0.473], [3.785, 1.454, 4.763], [13.246, 9.217, 13.92], [5.248, 12.274, 8.5], [4.953, 7.791, 1.146], [12.986, 0.786, 7.973]]}}, "structure_relaxed_by_dft": {"cubic_cell_side_angstrom": 14.753, "positions_angstrom": {"Ge": [[12.348, 4.962, 6.648], [11.168, 14.011, 6.434], [2.454, 7.136, 8.45], [10.358, 8.148, 4.984], [0.142, 10.177, 3.374], [13.57, 13.268, 9.544], [13.429, 14.11, 11.91], [10.909, 5.957, 3.947], [11.86, 11.379, 8.896], [11.671, 0.702, 1.464], [12.176, 12.76, 13.65], [7.216, 3.745, 14.686], [7.795, 4.967, 2.184], [3.951, 2.097, 13.833], [0.739, 10.684, 7.727], [0.982, 4.484, 14.136], [0.875, 3.806, 5.846], [3.179, 9.397, 2.423], [11.793, 9.025, 1.379], [12.506, 7.089, 8.092], [1.799, 10.792, 5.263], [5.739, 0.843, 12.324], [1.635, 0.986, 10.337], [5.194, 1.874, 8.64], [8.419, 4.864, 12.819], [8.537, 13.826, 2.361], [4.667, 3.363, 2.697], [3.5, 5.454, 12.017], [10.62, 1.86, 12.662], [0.8, 3.388, 1.744]], "Sb": [[8.175, 7.649, 1.702], [0.276, 0.244, 6.226], [7.246, 12.758, 10.539], [9.281, 3.517, 3.887], [5.96, 7.688, 11.888], [9.974, 0.783, 10.267], [2.36, 11.85, 11.257], [6.438, 0.557, 5.466], [1.789, 6.094, 4.787], [10.839, 9.126, 12.739], [5.497, 9.796, 13.885], [3.027, 12.061, 1.694], [6.736, 5.366, 9.052], [5.729, 9.566, 8.107], [10.133, 14.471, 14.336], [10.097, 2.921, 8.176], [14.743, 7.144, 11.886], [6.224, 12.437, 4.803], [2.437, 2.063, 7.095], [14.742, 14.574, 2.645]], "Se": [[13.23, 6.035, 4.534], [7.329, 0.701, 10.07], [8.839, 4.907, 10.477], [12.226, 14.082, 3.348], [7.697, 3.697, 7.301], [5.942, 5.225, 3.673], [3.551, 9.179, 4.766], [4.864, 4.237, 14.608], [1.003, 8.322, 2.112], [12.366, 7.264, 10.446], [8.082, 7.197, 13.348], [13.827, 4.888, 12.782], [5.143, 3.713, 10.279], [12.875, 1.685, 11.682], [7.375, 1.267, 3.142], [3.651, 8.907, 9.602], [10.788, 6.736, 1.585], [2.287, 3.187, 12.408], [5.859, 13.162, 12.748], [2.717, 12.789, 4.243], [14.39, 4.338, 7.808], [9.722, 1.286, 6.206], [2.701, 4.968, 2.565], [1.686, 5.639, 10.15], [4.044, 0.371, 10.291], [10.019, 12.928, 8.327], [2.12, 6.588, 13.889], [13.852, 0.979, 0.49], [7.577, 1.48, 14.024], [10.681, 4.261, 13.202]], "Te": [[13.287, 11.549, 6.406], [1.384, 13.458, 8.771], [0.126, 11.918, 1.32], [14.728, 10.467, 10.81], [2.502, 1.363, 1.196], [11.218, 3.191, 1.919], [1.314, 14.152, 12.655], [13.881, 2.332, 4.545], [3.907, 5.802, 6.737], [0.29, 8.045, 7.171], [6.25, 12.399, 1.963], [10.688, 11.727, 11.647], [12.266, 10.047, 3.854], [2.734, 10.165, 13.636], [9.081, 12.562, 4.714], [7.936, 8.703, 4.354], [7.52, 9.497, 10.33], [10.445, 8.636, 7.503], [9.799, 10.39, 0.339], [3.788, 1.422, 4.709], [13.409, 9.198, 13.955], [5.452, 12.358, 8.28], [5.006, 7.908, 1.204], [13.005, 0.773, 8.105]]}}, "structure_as_vasp_had_left_it": {"cubic_cell_side_angstrom": 14.764, "positions_angstrom": {"Ge": [[12.354, 4.979, 6.662], [11.18, 14.01, 6.434], [2.472, 7.144, 8.468], [10.374, 8.156, 4.982], [0.149, 10.2, 3.364], [13.577, 13.263, 9.56], [13.442, 14.092, 11.935], [10.927, 5.951, 3.956], [11.871, 11.37, 8.888], [11.683, 0.717, 1.471], [12.154, 12.738, 13.666], [7.254, 3.724, 14.738], [7.795, 4.973, 2.234], [3.968, 2.067, 13.859], [0.756, 10.702, 7.743], [0.978, 4.475, 14.145], [0.87, 3.839, 5.862], [3.19, 9.415, 2.41], [11.795, 9.037, 1.375], [12.514, 7.111, 8.102], [1.809, 10.816, 5.259], [5.757, 0.828, 12.314], [1.637, 0.995, 10.363], [5.18, 1.872, 8.638], [8.435, 4.848, 12.85], [8.528, 13.886, 2.347], [4.645, 3.39, 2.698], [3.524, 5.446, 12.042], [10.634, 1.84, 12.665], [0.768, 3.391, 1.75]], "Sb": [[8.189, 7.652, 1.708], [0.265, 0.261, 6.238], [7.268, 12.744, 10.524], [9.258, 3.486, 3.946], [5.967, 7.686, 11.888], [9.982, 0.768, 10.261], [2.377, 11.861, 11.258], [6.415, 0.567, 5.496], [1.787, 6.132, 4.795], [10.845, 9.104, 12.735], [5.516, 9.812, 13.882], [3.034, 12.081, 1.669], [6.728, 5.365, 9.076], [5.745, 9.548, 8.096], [10.129, 14.483, 14.367], [10.1, 2.921, 8.18], [0.016, 7.15, 11.9], [6.226, 12.458, 4.78], [2.426, 2.085, 7.119], [14.759, 14.589, 2.656]], "Se": [[13.252, 6.064, 4.552], [7.339, 0.675, 10.043], [8.832, 4.877, 10.498], [12.225, 14.119, 3.364], [7.69, 3.703, 7.311], [5.907, 5.273, 3.669], [3.568, 9.204, 4.756], [4.891, 4.212, 14.638], [1.009, 8.338, 2.105], [12.389, 7.285, 10.458], [8.089, 7.189, 13.364], [13.853, 4.881, 12.756], [5.134, 3.7, 10.292], [12.897, 1.66, 11.709], [7.359, 1.315, 3.172], [3.676, 8.913, 9.621], [10.803, 6.741, 1.588], [2.307, 3.175, 12.432], [5.883, 13.15, 12.739], [2.724, 12.811, 4.223], [14.393, 4.353, 7.833], [9.696, 1.262, 6.23], [2.673, 4.986, 2.566], [1.706, 5.642, 10.168], [4.044, 0.354, 10.294], [10.02, 12.91, 8.314], [2.122, 6.584, 13.906], [13.866, 0.995, 0.5], [7.608, 1.462, 14.023], [10.715, 4.248, 13.181]], "Te": [[13.312, 11.561, 6.407], [1.38, 13.48, 8.778], [0.122, 11.944, 1.306], [14.751, 10.475, 10.804], [2.492, 1.365, 1.219], [11.11, 3.194, 1.883], [1.319, 14.15, 12.681], [13.892, 2.357, 4.551], [3.922, 5.822, 6.743], [0.304, 8.052, 7.189], [6.247, 12.453, 1.929], [10.688, 11.714, 11.641], [12.282, 10.07, 3.846], [2.744, 10.167, 13.634], [9.089, 12.595, 4.681], [7.948, 8.725, 4.36], [7.546, 9.482, 10.321], [10.456, 8.664, 7.504], [9.789, 10.384, 0.32], [3.77, 1.435, 4.727], [13.418, 9.203, 13.966], [5.47, 12.347, 8.255], [5.021, 7.921, 1.194], [12.998, 0.773, 8.123]]}}, "notes_on_the_results": {"why_null": "Values of youngs_modulus_gpa, bulk_modulus_gpa and shear_modulus_gpa that aren't known to be sound are left out."}, "run_times": ["melt and quench on a learned NEP in LAMMPS, and an anneal on PET-MAD-S 1.6, 6 runs (96 to 104 atoms): 826 to 1,225 s each on 4 vCPUs (AMD EPYC).", "r²SCAN+rVV10 relaxation in our DFT code, 6 runs (96 to 104 atoms): 72 to 131 s each on 8 vCPUs (AMD EPYC).", "r²SCAN optical spectrum and HSE06 levels in our DFT code, 6 runs (96 to 104 atoms): 137 to 200 s each on 16 vCPUs (AMD EPYC)."]}